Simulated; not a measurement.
{"formula": "Na2Ga2GeS6", "space_group": "Fdd2", "property": "relaxed structure and ground state", "method": {"name": "vdW-DF3-opt2", "program": "VASP 6.6.1", "in_general": "The crystal is relaxed with density functional theory in VASP, a plane-wave PAW code, using vdW-DF3-opt2, a nonlocal van der Waals functional, with spin. DFT starts from a learned potential's guess (PET-MAD or PET-OMat) where that lies near the starting structure, and from the starting structure too where the guess goes far. A few collinear magnetic orders are tried wherever a moment survives, and the relaxation keeps the starting symmetry unless such an order lowers it. All this is at 0 K, for perfectly ordered crystals, without zero-point energy, spin–orbit coupling or a Hubbard U. VASP gives the energies, forces and stresses, and our own optimiser moves the atoms and the cell, with the stress corrected for the finite cutoff."}, "values": {"volume_Å3_per_atom": 23.36, "density_g_per_cm3": 2.91, "formation_energy_eV_per_atom": -0.843, "band_gap_eV": 2.51, "least_direct_gap_eV": 2.51, "magnetic_order": "none"}, "structure": {"cell": {"a": 12.629, "b": 22.535, "c": 7.222}, "sites": [["Na", "16b", 0.083, 0.2043, 0], ["Ga", "16b", 0.11, 0.1166, 0.5385], ["Ge", "8a", 0, 0, 0.2472], ["S", "16b", 0.0469, 0.4229, 0.5727], ["S", "16b", 0.0628, 0.3595, 0.0747], ["S", "16b", 0.1097, 0.2718, 0.6746]], "relaxed_in": "vdW-DF3-opt2", "starting_structure": "a measured one from the Crystallography Open Database", "before_relaxation": {"space_group": "Fdd2", "cell": {"a": 12.405, "b": 22.73, "c": 7.274}, "sites": [["Na", "16b", 0.0814, 0.2052, 0], ["Ga", "16b", 0.1151, 0.1153, 0.5307], ["Ge", "8a", 0, 0, 0.259], ["S", "16b", 0.0478, 0.4241, 0.5792], ["S", "16b", 0.0608, 0.3635, 0.0667], ["S", "16b", 0.1069, 0.2725, 0.6837]]}}, "measured": ["Measured at an unlisted temperature: a = 12.405 Å, b = 22.730 Å and c = 7.274 Å (Yohannan and Vidyasagar, Journal of Solid State Chemistry, 2016; COD 1561497). The relaxed volume is 0.2% larger. In the measured cell, the relaxed fractional coordinates put every atom within 0.12 Å of its measured place."], "notes_on_the_results": {"notes": ["Relaxed Na₂Ga₂GeS₆: space group Fdd2, 22 atoms in the primitive cell, 23.36 Å³ per atom, 2.91 g/cm³", "Neighbours: Na has 6 S (4 at 2.79 to 2.87 and 2 at 3.34 to 3.55 Å) [1 more S at 3.86 Å]. Ga has 4 S at 2.26 to 2.33 Å [GaS₄ tetrahedron, angles 100 to 116°]. Ge has 4 S (2 at 2.23 and 2 at 2.24 Å) [GeS₄ tetrahedron]. S1 has 1 Ge at 2.23 Å, 1 Ga at 2.33 Å (Ge–S–Ga 100°) and 2 Na at 2.87 and 3.34 Å. S2 has 2 Ga at 2.26 and 2.29 Å (107° apart) and 2 Na at 2.81 and 3.55 Å. S3 has 1 Ge at 2.24 Å, 1 Ga at 2.32 Å (Ge–S–Ga 106°) and 2 Na at 2.79 and 2.82 Å. The shortest Ga–Ge distance is 3.50 Å, Ga–Ga 3.66 Å and Na–Ga 3.85 Å.", "Formation energy: −0.843 eV per atom, from bcc Na (space group Im-3m), α-Ga (space group Cmce), Ge (space group Fd-3m) and orthorhombic S₈ (space group Fddd).", "Magnetism: no moments survive from a start with parallel spins.", "Band gap (vdW-DF3-opt2): 2.51 eV, direct, at Γ."]}, "run_times": {"this_calculation": ["VASP, vdW-DF3-opt2 single point, 2 runs (22 atoms): 96 s (15 k-points, spin-polarised, light settings) and 2.0 min (48 k-points) on 32 vCPUs (AMD EPYC).", "The learned potential PET-OMat, finite-difference Hessian to precondition DFT's relaxation (22 atoms): 10 s on 4 vCPUs (Intel Xeon).", "VASP, vdW-DF3-opt2 relaxation (22 atoms, 15 k-points, 3 steps): 3.2 min on 32 vCPUs (AMD EPYC).", "VASP, vdW-DF3-opt2 single point with band energies (22 atoms, 20 k-points, bands at 31 k-points): 4.2 min on 32 vCPUs (AMD EPYC).", "Together these used 5.9 vCPU-hours."]}}